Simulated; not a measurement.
{"formula": "K2LaUTe4", "space_group": "P2/m", "property": "electric field gradients and quadrupole couplings", "method": {"name": "r²SCAN+rVV10", "program": "dft", "known_error": "In our tests on 74 crystals, none a known magnet or with a U, 83 quadrupole couplings lay typically 10% from the measured ones, but small ones can be far off, and in four salts with nearly degenerate d orbitals Fe's Mössbauer splittings were mostly 1.6 to 3 times too large."}, "notes": ["The gradients are for atoms at rest. Vzz is the tensor's principal value of largest size. A coupling is the size of eQVzz/h, for the isotope's tabulated quadrupole moment Q (Stone, IAEA, INDC(NDS)-0833, 2021). A site's number counts its element's sites in the structure's order.", "Spin–orbit coupling is left out, which can move the gradients at and beside U and Te. In our tests it moved some heavy elements' by next to nothing, and Bi's in Bi₂Se₃ by over half.", "The gradients are those of the magnetic state, whose order, uneven filling of the orbitals or slight distortion can give a site a gradient or an asymmetry that the structure's symmetry forbids. Where it makes a site's atoms differ, the largest is given. An NQR line leaves out the hyperfine field of that order, which would split it.", "The remaining notes are on the crystal's structure and ground state.", "A partly filled 5f shell has several states in r²SCAN, and a calculation can end in one that is up to 0.1 eV per atom above the lowest, with another gap and another ranking of the magnetic orders.", "The ground state's moments on uranium are the spins alone, without the orbital moments that spin–orbit coupling brings. The real moments on uranium, and their order, may be quite different, or they may vanish.", "The ground state's two gaps alone don't show whether spin–orbit coupling has inverted the bands.", "With spin–orbit coupling a gap in r²SCAN+rVV10 is usually too narrow, unless the bands are inverted, so it needn't be nearer the real one than the gap without.", "r²SCAN+rVV10 can choose the wrong magnetic order, or give one to a crystal that really has none."], "caution": "Some of these results are doubtful; see the notes after them.", "values": {"sites": {"K1": {"Vzz_1e21_V_per_m2": -0.61, "asymmetry": 0.04, "isotope": "39K", "quadrupole_coupling_size_MHz": 0.888, "highest_NQR_line_MHz": 0.444}, "K2": {"Vzz_1e21_V_per_m2": -0.65, "asymmetry": 0.06, "isotope": "39K", "quadrupole_coupling_size_MHz": 0.949, "highest_NQR_line_MHz": 0.475}, "La": {"Vzz_1e21_V_per_m2": 1.61, "asymmetry": 0.15, "Vzz_axis": "at 51° to its shortest bond (to Te)", "isotope": "139La", "quadrupole_coupling_size_MHz": 8.0, "highest_NQR_line_MHz": 1.71}, "U": {"Vzz_1e21_V_per_m2": null}, "Te1": {"Vzz_1e21_V_per_m2": 0.72, "asymmetry": 0.98}, "Te2": {"Vzz_1e21_V_per_m2": -0.66, "asymmetry": 0.78}}}, "structure": {"cell": {"a": 8.044, "b": 4.643, "c": 8.521, "beta": 108.34}, "sites": [["K", "1a", 0, 0, 0], ["K", "1e", 0.5, 0.5, 0], ["La", "1f", 0, 0.5, 0.5], ["U", "1g", 0.5, 0, 0.5], ["Te", "2m", 0.2437, 0, 0.7203], ["Te", "2n", 0.264, 0.5, 0.2814]], "relaxed_in": "r²SCAN+rVV10", "starting_structure": "a calculated one from the Alexandria database"}, "ground_state": {"method": "r²SCAN+rVV10", "program": "dft", "energy_above_hull_meV_per_atom": 0, "magnetic_order": "ferromagnetic", "kind_of_order_is_decided_in_this_method": false}, "notes_on_the_results": {"notes": ["In 10²¹ V/m², Vzz comes out as +0.96 (asymmetry 0.03) at U. That isn't given as a value, since the f shell may be partly filled, and this calculation can't be relied on for which of its orbitals are filled.", "Where the asymmetry is near 1, Vzz's sign and axis say little.", "The remaining notes are on the crystal's structure and ground state.", "The magnetic order is undecided, since the lowest states are too close to rank with confidence.", "The gap depends on the order: in r²SCAN+rVV10 and on the same k-points, another state, with opposed spins and no net moment, has a gap that is 0.14 eV wider.", "In r²SCAN+rVV10, a gap as narrow as this crystal's is often half the real one, or less."]}, "run_times": {"this_property": ["r²SCAN+rVV10 single point with electric field gradients (8 atoms, 128 k-points, spin-polarised): 5.4 min on 16 vCPUs (Intel Xeon)."]}}